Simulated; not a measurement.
{"formula": "InGaSn4", "space_group": "Immm", "property": "optical response and colour of a metal", "method": {"name": "r²SCAN", "program": "dft", "known_error": "In our tests on 21 metals, its reflectance near 633 nm missed the measured one by 4 percentage points in the median, but by 19 to 28 in copper, TiN and AuAl₂, and in an earlier test by 38 in VN."}, "notes": ["The spectrum is that of independent particles, without local fields or spin–orbit coupling. The free electrons' damping isn't calculated, but taken as 0.1 eV. The transitions between bands are smeared by 0.1 eV, and their lifetimes, which would smooth peaks and dips, are left out.", "A reflectance is a flat surface's at normal incidence, and the colour is that of its mirror reflection in daylight. They and ε are means over polarisations. The film is free-standing and has that mean ε, and the sunlight is AM1.5G. The sphere is far smaller than the wavelength, and a value for a range is a mean over photon energy.", "The lowest plasmon is taken as the first energy at which ε₁ rises through zero with an ε₂ under 2, or under 5 if that zero is sharp. The strongest peak of energy loss can lie far higher. Over 8 eV ε₁ often grazes zero, so the plasmon can be many eV wide, and another zero could have counted. Its energy hasn't been tested against measurement.", "The remaining notes are on the crystal's structure and ground state.", "r²SCAN puts grey tin, the reference for Sn, about 0.1 eV per atom too far below white tin, the metal (against the real difference in Mehl et al., arXiv:2010.07168). So a metal's formation energy can be about 0.1 eV too high for each Sn atom, as our fit to measured intermetallics also finds, with a wide scatter. That changes its energy above the hull only where elemental Sn is a competing phase."], "values": {"unscreened_plasma_energy_of_free_electrons_eV": 8.62, "least_unscreened_plasma_energy_over_polarisations_eV": 8.48, "polarisation_of_plasmon_and_onset": "none, as they are those of the mean ε", "lowest_plasmon_eV": 13.03, "interband_onset_eV": null, "reflectance_percent": {"450 nm": 85, "550 nm": 84, "633 nm": 84, "650 nm": 85}, "permittivity_at_633_nm": {"ε1": -37, "ε2": 24}, "interband_ε2": {"0.5 eV": 89, "0.75 eV": 94, "1 eV": 87, "1.25 eV": 61, "1.5 eV": 40, "2 eV": 23, "3 eV": 8.3, "5 eV": 1.9}, "plasmonic_quality_−ε1/ε2_at_633_nm": 1.5, "colour_CIELAB": {"L*": 94, "a*": 0, "b*": -1, "C*": 1}, "sunlight_absorbed_by_an_opaque_piece_percent": 14, "daylight_through_a_10_nm_film_percent": 11, "width_of_hyperbolic_range_eV": 0.0, "absorption_of_a_small_sphere_in_water_um2_per_um3": {"400 to 700 nm": 4.9, "700 to 1350 nm": 1.3}, "mean_interband_ε2_from_800_to_2500_nm": 75}, "structure": {"cell": {"a": 5.505, "b": 6.213, "c": 9.117}, "sites": [["In", "2a", 0, 0, 0], ["Ga", "2d", 0.5, 0, 0.5], ["Sn", "8l", 0, 0.2496, 0.3301]], "relaxed_in": "r²SCAN", "starting_structure": "a calculated one from the Alexandria database"}, "ground_state": {"method": "r²SCAN", "program": "dft", "energy_above_hull_meV_per_atom": 172, "magnetic_order": "none"}, "notes_on_the_results": {"notes": ["The free electrons' plasma energy is 8.62 eV (8.6 along a, 8.5 along b and 8.8 along c). With the transitions between bands, the lowest plasmon lies at 13.03 eV, where the mean ε₁ rises through zero and ε₂, with the free electrons' part, is 0.14.", "The mean ε₂ of the transitions between bands is already over 1 at 0.3 eV, the lowest energy that is looked at, so no onset is given. A clear window, in which it stays under 1 just above the plasmon, is looked for only where the plasmon lies under 5 eV.", "At 633 nm, by axis, ε is −26 + 28i along a, −41 + 18i along b and −43 + 27i along c. Depending on the polarisation, it reflects 78% along a, 89% along b and 86% along c, a contrast of 11 points.", "The absorption of a small sphere of it in water has no strong, clear peak between 0.5 and 5 eV, but rises to 75 μm² per μm³ by 5 eV. The sphere's plasmon needs ε₁ near −3.5 and a small ε₂.", "The remaining notes are on the crystal's structure and ground state.", "The crystal's relaxation began in space group C2/m with 6 atoms in the primitive cell, and ended within 0.03 Å of the higher symmetry of space group Immm."]}, "run_times": {"this_property": ["r²SCAN single point with independent-particle optics (6 atoms, 392 k-points, 88 bands, k·p interpolation between the k-points): 1.8 min on 4 vCPUs (AMD EPYC)."]}}